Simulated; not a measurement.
{"formula": "NaBiW2O8", "space_group": "I-4", "property": "elastic stiffness", "method": {"name": "r²SCAN, from the stresses under strains of about 1% with the atoms relaxed, at 0 K", "program": "dft", "known_error": "In our tests of r²SCAN on semiconductors and insulators without moments, the bulk modulus was typically 6% from the measured one (167 crystals), and the shear modulus 4%, mostly too high (57)."}, "notes": ["The constants are the independent ones, in Voigt's notation, with x along a and y in the plane of a and b.", "The first three moduli are a polycrystal's, as Hill's means of Reuss's and Voigt's bounds, and they give the sound speeds and the Debye temperature. The hydrostatic bulk modulus is a single crystal's, in the limit of zero pressure. The minimum conductivity is Cahill's estimate of what vibrations alone would carry in the same solid fully disordered, at high temperature, and isn't the crystal's.", "An elastically stable crystal can still have unstable vibrations.", "The values leave out spin–orbit coupling.", "The remaining notes are on the crystal's structure and ground state.", "With spin–orbit coupling a gap in r²SCAN is usually too narrow, so it needn't be nearer the real one than the gap without."], "structure": {"cell": {"a": 5.277, "c": 11.406}, "sites": [["Na", "2a", 0, 0, 0], ["Bi", "2c", 0, 0.5, 0.25], ["W", "2b", 0, 0, 0.5], ["W", "2d", 0, 0.5, 0.75], ["O", "8g", 0.1497, 0.238, 0.4123], ["O", "8g", 0.1572, 0.7395, 0.834]], "relaxed_in": "r²SCAN", "starting_structure": "a calculated one from the Materials Project"}, "values": {"bulk_modulus_GPa": 79.7, "shear_modulus_GPa": 31.9, "young_modulus_GPa": 84.5, "poisson_ratio": 0.32, "elastically_stable": true, "elastic_constants_GPa": {"C11": 140, "C12": 67.6, "C13": 47.1, "C33": 120, "C44": 25.1, "C66": 41.3, "C16": 17.4}, "density_g_per_cm3": 7.61, "hydrostatic_bulk_modulus_GPa": 79.0, "bulk_modulus_bounds_GPa": [79.0, 80.4], "shear_modulus_bounds_GPa": [29.7, 34.2], "universal_anisotropy_index": 0.77, "bulk_over_shear_modulus": 2.5, "young_moduli_along_x_y_z_GPa": [85.9, 85.9, 98.8], "linear_compressibilities_along_x_y_z_per_TPa": [3.57, 3.57, 5.52], "longitudinal_sound_speed_km_per_s": 4.01, "transverse_sound_speed_km_per_s": 2.05, "mean_sound_speed_km_per_s": 2.29, "debye_temperature_K": 289, "minimum_lattice_thermal_conductivity_W_per_m_K": 0.81}, "ground_state": {"method": "r²SCAN", "program": "dft", "energy_above_hull_meV_per_atom": 0, "magnetic_order": "none"}, "notes_on_the_results": {"notes": ["The remaining notes are on the crystal's structure and ground state.", "Without spin–orbit coupling, a wide gap in r²SCAN of an oxide of Bi is typically within about 10% of the measured edge of absorption."]}, "run_times": {"this_property": ["r²SCAN relaxation in a fixed cell for the elastic constants, 5 runs (12 atoms, 128 k-points): from 8 s (1 step) to 49 s (7 steps) on 16 vCPUs (Intel Xeon), summing to 2.6 min."]}}